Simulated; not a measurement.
{"formula": "Zr2RuPdSb2", "space_group": "I-42d", "property": "band gap", "method": {"name": "HSE06, without phonons or spin–orbit coupling, but for the values that name the coupling", "program": "dft"}, "notes": ["HSE06's band edges were sought on its k-mesh, at points where the ground state's bands lie at or near their edges, and where its own levels pointed to a narrower gap. So a place that symmetry doesn't fix is usually taken from those bands, and is only rough.", "The change that spin–orbit coupling makes to the gap is from HSE06 made self-consistent with it.", "Coordinates of k are in the reciprocal axes of the conventional cell."], "structure": {"cell": {"a": 6.336, "c": 12.638}, "sites": [["Zr", "8d", 0.2443, 0.25, 0.125], ["Ru", "4a", 0, 0, 0], ["Pd", "4b", 0, 0, 0.5], ["Sb", "8d", 0.7559, 0.25, 0.125]], "relaxed_in": "r²SCAN", "starting_structure": "a calculated one from the Open Quantum Materials Database"}, "values": {"band_gap_eV": 1.18, "gap_type": "indirect", "valence_top_at": "Γ", "conduction_bottom_at": "near k = (0, 0, 0.74)", "least_direct_gap_eV": 1.47, "least_direct_gap_at": "near k = (0.08, 0, 0.29)", "band_gap_with_spin_orbit_eV": 1.14, "least_direct_gap_with_spin_orbit_eV": 1.42}, "ground_state": {"method": "r²SCAN", "program": "dft", "energy_above_hull_meV_per_atom": 0, "band_gap_eV": 0.97, "band_gap_with_spin_orbit_eV": 0.93, "magnetic_order": "none"}, "notes_on_the_results": {"on_the_method": {"known_error": "In our tests on 13 compounds of Ru, Rh or Os without moments, to which it gave under 2.3 eV, HSE06's gap was always wider than the measured one, by 0.35 eV on average."}}, "run_times": {"this_property": ["HSE06 single point with band energies, 2 runs (12 atoms): 20 s (16 k-points, bands at 2 k-points) and 82 s (75 k-points, bands at 8 k-points) on 16 vCPUs (AMD EPYC).", "HSE06+SOC single point with band energies (12 atoms, 16 k-points, bands at 2 k-points): 2.8 min on 16 vCPUs (AMD EPYC).", "Together these used 73 vCPU-minutes."]}}